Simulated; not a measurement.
{"formula": "Co2GeTa4Se12", "space_group": "C2/m", "property": "band gap", "method": {"name": "HSE06, without phonons or spin–orbit coupling, but for the values that name the coupling", "program": "dft", "known_error": "In our tests HSE06 closed several narrow gaps, of up to 0.3 eV, and an optical one of 0.75 eV. A zero can also be false where the real crystal has a lower symmetry."}, "notes": ["The calculation keeps the crystal's symmetry, so it could miss a gap that needs orbitals or charges to order, or atoms to pair."], "caution": "The crystal's structure or ground state is in some doubt; see the notes after the results.", "values": {"band_gap_eV": 0.0, "band_gap_with_spin_orbit_eV": 0.0}, "structure": {"cell": {"a": 13.139, "b": 3.39, "c": 19.58, "beta": 107.55}, "sites": [["Co", "4i", 0.2335, 0, 0.2875], ["Ge", "2a", 0, 0, 0], ["Ta", "4i", 0.255, 0, 0.5924], ["Ta", "4i", 0.3676, 0, 0.8404], ["Se", "4i", 0.0244, 0, 0.8722], ["Se", "4i", 0.1313, 0, 0.4539], ["Se", "4i", 0.1802, 0, 0.7585], ["Se", "4i", 0.2008, 0, 0.0827], ["Se", "4i", 0.3799, 0, 0.3931], ["Se", "4i", 0.3963, 0, 0.7123]], "relaxed_in": "r²SCAN+rVV10", "starting_structure": "a calculated one from the Open Quantum Materials Database"}, "ground_state": {"method": "r²SCAN+rVV10", "program": "dft", "energy_above_hull_meV_per_atom": 44, "band_gap_eV": 0.0, "band_gap_with_spin_orbit_eV": 0.0, "magnetic_order": "none"}, "notes_on_the_results": {"notes": ["The valence and conduction bands overlap, by at least 0.12 eV.", "When HSE06 is made self-consistent with spin–orbit coupling, any gap is still under 0.05 eV.", "The remaining notes are on the crystal's structure and ground state.", "The ground state's bands, in r²SCAN+rVV10, touch or overlap only slightly, and that functional can close a real gap."]}, "run_times": {"this_property": ["HSE06 single point with band energies (19 atoms, 45 k-points, bands at 10 k-points): 88 s on 32 vCPUs (Intel Xeon).", "HSE06 single point (19 atoms, 45 k-points): 43 s on 32 vCPUs (Intel Xeon).", "HSE06+SOC single point with band energies (19 atoms, 45 k-points, bands at 4 k-points): 15 min on 8 vCPUs (AMD EPYC).", "Together these used 3.2 vCPU-hours."]}}